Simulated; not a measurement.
{"formula": "Ba3Ga8", "space_group": "Immm", "property": "electric field gradients and quadrupole couplings", "method": {"name": "r²SCAN", "program": "dft", "known_error": "These runs use the DFT code's usual PAW data, as the ground state did."}, "notes": ["The gradients are for atoms at rest. Vzz is the tensor's principal value of largest size. A coupling is the size of eQVzz/h, for the isotope's tabulated quadrupole moment Q (Stone, IAEA, INDC(NDS)-0833, 2021). A site's number counts its element's sites in the structure's order.", "The gradients are those of the magnetic state, whose order, uneven filling of the orbitals or slight distortion can give a site a gradient or an asymmetry that the structure's symmetry forbids. Where it makes a site's atoms differ, the largest is given. An NQR line leaves out the hyperfine field of that order, which would split it."], "caution": "Some of these results are doubtful; see the notes after them.", "structure": {"cell": {"a": 4.44, "b": 4.908, "c": 26.079}, "sites": [["Ba", "2a", 0, 0, 0], ["Ba", "4j", 0.5, 0, 0.1506], ["Ga", "4i", 0, 0, 0.2489], ["Ga", "4i", 0, 0, 0.4501], ["Ga", "4j", 0.5, 0, 0.303], ["Ga", "4j", 0.5, 0, 0.4031]], "relaxed_in": "r²SCAN", "starting_structure": "a calculated one, made by putting other elements into a structure from the Materials Project or the Crystallography Open Database and relaxing it with the learned potential PET-OMat"}, "values": {"sites": {"Ba1": {"Vzz_1e21_V_per_m2": 4.72, "asymmetry": 0.82, "isotope": "137Ba", "quadrupole_coupling_size_MHz": 26.9, "highest_NQR_line_MHz": 14.9}, "Ba2": {"Vzz_1e21_V_per_m2": -1.94, "asymmetry": 0.72, "isotope": "137Ba", "quadrupole_coupling_size_MHz": 11.1, "highest_NQR_line_MHz": 6.0}, "Ga1": {"Vzz_1e21_V_per_m2": 6.98, "asymmetry": 0.92, "Vzz_axis": "along b", "isotope": "69Ga", "quadrupole_coupling_size_MHz": 28.8, "highest_NQR_line_MHz": 16.3}, "Ga2": {"Vzz_1e21_V_per_m2": 3.63, "asymmetry": 0.57, "Vzz_axis": "along b", "isotope": "69Ga", "quadrupole_coupling_size_MHz": 15.0, "highest_NQR_line_MHz": 7.9}, "Ga3": {"Vzz_1e21_V_per_m2": 3.03, "asymmetry": 0.25, "Vzz_axis": "along b", "isotope": "69Ga", "quadrupole_coupling_size_MHz": 12.5, "highest_NQR_line_MHz": 6.32}, "Ga4": {"Vzz_1e21_V_per_m2": 5.18, "asymmetry": 0.65, "Vzz_axis": "along b", "isotope": "69Ga", "quadrupole_coupling_size_MHz": 21.4, "highest_NQR_line_MHz": 11.4}}}, "ground_state": {"method": "r²SCAN", "program": "dft", "energy_above_hull_meV_per_atom": 15, "magnetic_order": "antiferromagnetic"}, "notes_on_the_results": {"notes": ["At Ga3, a coarser mesh of k-points changes the gradient by 8%.", "By Löwdin's projections in the DFT code, Ga1's p orbital along the axis of Vzz holds 0.55 electrons, and the two across it 0.69 each on average; Ga2's p orbital along the axis of Vzz holds 0.75 electrons, and the two across it 0.74 each on average; Ga4's p orbital along the axis of Vzz holds 0.70 electrons, and the two across it 0.74 each on average. These counts move charge from anions to cations, so they compare only between sites with like neighbours, and to about 0.03 electron. In our tests an imbalance of under 0.2 electron followed the gradient poorly.", "At Ba1 and Ba2, a coarser mesh of k-points may change the gradient by up to a quarter, or by 0.04 × 10²¹ V/m² where it is small.", "Where the asymmetry is near 1, Vzz's sign and axis say little.", "The remaining notes are on the crystal's structure and ground state.", "Only some starts reach its moments, and DFT often gives such a metal moments that the real one lacks, so this one's may not be real."]}, "run_times": {"this_property": ["r²SCAN single point with electric field gradients (11 atoms, 675 k-points, spin-polarised): 96 s on 16 vCPUs (Intel Xeon).", "r²SCAN single point with electric field gradients on a coarser k-mesh as a check (11 atoms, 400 k-points, spin-polarised): 3.9 min on 4 vCPUs (Intel Xeon).", "r²SCAN single point, 2 runs (11 atoms, 400 k-points, spin-polarised): 92 s to 2.1 min each on 16 vCPUs (AMD EPYC).", "Together these used 99 vCPU-minutes."]}}